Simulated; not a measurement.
{"fragment": "H2", "formula": "H2", "covered_by": "acac*, 4 in the cell, or 2.5 a nm²", "abbreviations": {"acac": "acetylacetonate, C5H7O2"}, "face": "Ru(0001)", "about": "Part of a network of reactions for the thermal atomic layer deposition of Ru on itself. The slab was cut from the crystal at rev-vdW-DF2's lattice (a = 2.711, c = 4.276 Å), and is 6.4 Å thick, with its lowest 50% of atoms held. In rev-vdW-DF2's tests of this slab with Cl, CO and an adatom, a finer k-mesh than the energies' moved an energy of adsorption by up to 0.01 eV (0.5%), a wider cell (where the site was the same) by 0.01 eV (0.6%), and more held layers by 0.07 eV (3.3%), where the percentages are of those energies' mean size.", "method": "Plane-wave PAW DFT in our DFT code. rev-vdW-DF2 made the structures and vibrations, from starts that learned potentials proposed, and r²SCAN+rVV10, optB88-vdW and RPBE are single points on those structures. optB88-vdW is close kin to rev-vdW-DF2, so their agreement shows little. RPBE has no dispersion, so it binds large fragments too weakly, to the slab and to each other. A star marks what is adsorbed. Energies are electronic, with no zero-point energy unless they say so. PET-MAD ran with D3 dispersion. The slab is Ru100, with its lowest 50 atoms held, in a cell of 1.59 nm² by 25 Å, with a dipole correction. Its k-mesh is 2×2 shifted for structures and 3×3 shifted for energies, which are extrapolated from a Gaussian smearing of 0.2 eV. Each energy had a search for lower electronic states. rev-vdW-DF2's also tested for a magnet, and the other methods have spin only where it found one. In a bond or a structure the slab's atoms are marked (s) and the layer's (l), and z is from the slab's highest atom under the layer alone. Atoms count as bonded within 1.22 times the sum of their covalent radii plus 0.1 Å, and hollows of different stacking aren't told apart. Wavenumbers are with the slab held still, so by the reduced mass the stretch of a bond to one of its atoms is too low, by up to about half where that atom is much the lighter. The layer is held still too, so the stretch of a heavy atom's bond to one of its light atoms can be several times too low. The layer's copies are spectators, and whatever the equation names is added to them. Every structure has that same count, which stay whole on the slab but are arranged anew, and its energy is taken against the layer alone, as its own search arranged it, which needn't be the lowest way. What is added can squeeze the spectators into the rest of a small cell, which can cost more than on a wide face at this coverage. Only a metal atom that is added, bare or in a complex, may bond to spectators, and not if one of its ligands is their like. Any other bond to one counts as another species, and so as another step. Whether such a layer would form, or last at a process's temperature, isn't tested here.", "the_layer_alone_in_rev-vdW-DF2": {"copies_by_their_bonds": {"C to 1 Ru (×2); O to 1 Ru (×2)": 2, "C to 1 Ru (×3); O to 1 Ru; O to 2 Ru": 1, "C to 1 Ru; H to 1 Ru (×2); O to 1 Ru (×2)": 1}}, "known_errors": ["Against 9 binding energies of H, O and small molecules on Ru, Rh and Ir, derived from measurements, the mean absolute error was 0.33 eV (29% of the mean size) in rev-vdW-DF2, 0.49 (43%) in r²SCAN+rVV10, 0.33 (29%) in optB88-vdW and 0.29 (25%) in RPBE. In rev-vdW-DF2, all of them were too strong. RPBE's error is mostly that of NH₃ and two alkanes, which it binds too weakly or not at all. In rev-vdW-DF2, 7 differences between them of over 0.2 eV (0.61 on average) were 25% off, and 100% had the right sign. So rev-vdW-DF2 missed our pass mark (0.2 eV and 25%, with differences under 50% off and 85% right in sign). Trends between faces are barely tested. No measured case had a halogen, a precursor or a large ligand, or was on Mo or a compound.", "That check is of clean faces. Among spectators only two values were checked, water's binding among O on Ru and CO's barrier to burning among O on Rh (with 0.44 of a layer, against the measured 0.5), and the mean absolute error was 0.18 eV (20% of the mean size) in rev-vdW-DF2, 0.33 (37%) in r²SCAN+rVV10, 0.18 (21%) in optB88-vdW and 0.27 (30%) in RPBE. These are too few for a pass.", "A lower arrangement may exist. A fragment that is no step's reactant has seldom had such a start.", "Of 161 random states and tops on covered faces, a search twice as long from another seed found one lower by over 0.1 eV for 29 (18%), by 1.12 eV at most, and only a higher one for 25. It found one for 1 of the 2 that had none.", "In 14 random cases with no spin in the narrower cells, VASP's r²SCAN+rVV10 gave the saddles' heights over their two ends within 0.008 eV of this program's on average (1.0% of their mean size), and 0.04 eV at worst."], "search": "The learned potential PET-MAD relaxed 56 starts, and then 32 changes to the lowest. The starts brought the free molecule down onto the layer or into a hole in it, or took its poses from the clean face, so a lower form may lie behind a barrier. Another learned potential relaxed the lowest again. DFT relaxed 6 of the proposed structures. The given state is from one that was taken from the path of a step.", "reaction": "H2(g) → H2*", "its_energy_eV": {"covered": {"rev-vdW-DF2": -0.48, "r²SCAN+rVV10": -0.57, "optB88-vdW": -0.46, "RPBE": -0.47, "range": "0.11 eV, 22% of their mean size (0.11 eV without RPBE)", "signs": "agree"}, "clean": {"rev-vdW-DF2": -0.52, "r²SCAN+rVV10": -0.69, "optB88-vdW": -0.44, "RPBE": -0.28}}, "rise_from_the_clean_face_eV": {"rev-vdW-DF2": 0.04, "r²SCAN+rVV10": 0.12, "optB88-vdW": -0.02, "RPBE": -0.19, "range": "0.31 eV, of values near zero (0.14 eV without RPBE)", "signs": "differ, but only by RPBE's"}, "entrance": "PET-MAD pressed the molecule through the layer onto the slab and lifted it off in several ways, and DFT relaxed only the highest point of the lowest one or two, with the height of its centre held and springs that keep its bonds from stretching far, which can raise it. A point whose layer then moved by over 0.8 Å is passed over, so the easiest way in may be lower. It lay 6.3 Å from the slab, and at -0.01 eV against the free molecule in rev-vdW-DF2. So no clear barrier over the gas was seen, but the potential may hide one further in. The layer moved by up to 0.7 Å in that relaxation, so a point further in may lie higher.", "in_rev-vdW-DF2": {"bonded": "H to 1 Ru (×2)", "bonded_on_the_clean_face": "H to 1 Ru (×2)", "bonds_to_the_slab_Å": {"H1–Ru(s)": [1.74], "H2–Ru(s)": [1.74]}, "own_bonds_Å": {"H1–H2": 0.92}, "bader_charge_e": -0.06, "bader_charges_e": {"H1": -0.04, "H2": -0.02}, "work_function_eV": {"the_layer_alone": 3.63, "with_it": 3.5}, "wavenumbers_cm-1": "209 317 412 825 1716 2312", "to_the_nearest_spectators_Å": ["H1–H(l) 2.33", "H1–H(l) 2.37", "H2–H(l) 2.47"], "structure_Å": "H1 0.00 0.00 1.61; H2 0.69 -0.60 1.55; Ru(s) 0.22 -0.26 -0.09; H(l) -1.43 -1.60 2.53; H(l) -1.79 1.15 2.65; H(l) 2.94 -0.50 2.58"}, "notes": ["Some of the clean face's values are from a cell of another width."], "doubts": ["Some of these results are doubtful; see the notes after them."], "notes_on_the_results": {"doubts": ["On PET-MAD 9 of 40 starts of H2* on the clean face broke up, so it may split as it lands. Its state is only the lowest that stayed whole."]}, "run_times": ["a search for a fragment's layers with the learned potential PET-MAD (226 atoms): 8,138 s on 16 vCPUs (AMD EPYC).", "anneals by molecular dynamics, and relaxations with a learned potential, and not DFT (156 atoms): 108 s on one shared H100.", "relaxations with a learned potential, and not DFT, 2 runs (156 to 158 atoms): 3 s each on one shared H100.", "rev-vdW-DF2 relaxation of a slab in our DFT code, 10 runs (156 to 158 atoms): 71 to 1,269 s each on 16 vCPUs (AMD EPYC, Intel Xeon).", "a run of our DFT code that needed more memory, 2 runs (156 to 158 atoms): 382 to 563 s each on 16 vCPUs (AMD EPYC, Intel Xeon).", "rev-vdW-DF2 single point on a slab in our DFT code, with a search for lower electronic states, 2 runs (156 to 158 atoms): 546 to 1,590 s each on 32 vCPUs (AMD EPYC, Intel Xeon).", "a search for a fragment's poses with the learned potential PET-MAD (102 atoms): 235 s on 16 vCPUs (AMD EPYC).", "a search for a fragment's poses among spectators with the learned potential PET-MAD (158 atoms): 1,285 s on 16 vCPUs (AMD EPYC).", "rev-vdW-DF2 single point on a slab in our DFT code, with a search for lower electronic states, 4 runs (156 to 158 atoms): 96 to 1,074 s each on 16 vCPUs (AMD EPYC).", "r²SCAN+rVV10 single point on a slab in our DFT code, with a search for lower electronic states, 4 runs (156 to 158 atoms): 431 to 804 s each on 16 vCPUs (AMD EPYC, Intel Xeon).", "optB88-vdW single point on a slab in our DFT code, with a search for lower electronic states, 4 runs (156 to 158 atoms): 174 to 286 s each on 16 vCPUs (AMD EPYC, Intel Xeon).", "RPBE single point on a slab in our DFT code, with a search for lower electronic states, 4 runs (156 to 158 atoms): 122 to 201 s each on 16 vCPUs (AMD EPYC).", "rev-vdW-DF2 force constants of an adsorbate by finite differences in our DFT code (158 atoms): 557 s on 16 vCPUs (Intel Xeon).", "rev-vdW-DF2 relaxation with a molecule's height held in our DFT code, with the learned potential PET-MAD choosing the steps, 2 runs (158 atoms): 317 to 578 s each on 16 vCPUs (AMD EPYC, Intel Xeon)."]}